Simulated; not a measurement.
{"formula": "Ca6Al7O16F", "space_group": "I-42d", "property": "elastic stiffness", "method": {"name": "r²SCAN, from the stresses under small strains with the atoms relaxed, at 0 K", "program": "dft", "known_error": "In our tests of r²SCAN on semiconductors and insulators without moments, the bulk modulus was typically 6% from the measured one (167 crystals), and the shear modulus 4%, mostly too high (57)."}, "notes": ["The remaining notes are on the crystal's structure and ground state.", "The gap in r²SCAN is typically 20 to 30% too narrow, by our tests."], "caution": "Some of these results are doubtful; see the notes after them.", "values": {"bulk_modulus_GPa": null, "shear_modulus_GPa": null, "young_modulus_GPa": null, "poisson_ratio": null, "elastically_stable": null, "elastic_constants_GPa": null, "density_g_per_cm3": 2.74}, "measured": ["Measured on Ca12Al14O32F2 (I-43d): density 2732 kg/m³, or 2.732 g/cm³ (X-ray density).", "Measured on Ca12Al14O32F2 (I-43d): density 2732 kg/m³ (X-ray density)."], "structure": {"cell": {"a": 12.034, "c": 11.802}, "sites": [["Ca", "8c", 0, 0, 0.3058], ["Ca", "8d", 0.1108, 0.25, 0.125], ["Ca", "8d", 0.637, 0.25, 0.125], ["Al", "4a", 0, 0, 0], ["Al", "8d", 0.3738, 0.25, 0.125], ["Al", "16e", 0.0179, 0.728, 0.393], ["O", "16e", 0.0353, 0.1905, 0.7226], ["O", "16e", 0.0606, 0.6006, 0.3357], ["O", "16e", 0.0687, 0.1892, 0.312], ["O", "16e", 0.1501, 0.7159, 0.8196], ["F", "4b", 0, 0, 0.5]], "relaxed_in": "r²SCAN", "starting_structure": "a calculated one from the Materials Project"}, "ground_state": {"method": "r²SCAN", "program": "dft", "energy_above_hull_meV_per_atom": 0, "magnetic_order": "none"}, "notes_on_the_results": {"notes": ["A strain of about 1% moves atoms by up to 0.23 Å, too far for the stresses to be taken as linear in it, so there are no reliable elastic constants. The crystal is very soft along that motion, or unstable. Atoms of the site O2, counting that element's sites in the structure's order, move furthest, one of them roughly along [011], under the strain ε₂ = −1%, ε₅ = −1.5% (x along a and y in the plane of a and b).", "A linear fit to the stresses all the same gives, in GPa, C₁₁ = 180, C₁₂ = 57.6, C₁₃ = 69.3, C₃₃ = 185, C₄₄ = 47.6, C₆₆ = 52.8 (atoms relaxed under strains of about 1%, x along a and y in the plane of a and b). Hill's mean of those gives a bulk modulus of 104 GPa and a shear modulus of 52.7 GPa. These numbers may be far off, and don't count as results."]}, "run_times": {"this_property": ["r²SCAN relaxation in a fixed cell for the elastic constants, 4 runs (60 atoms, 3×3×3 k-mesh): from 40 s (4 steps) to 67 s (7 steps) on 16 vCPUs (AMD EPYC), summing to 3.9 min."]}}